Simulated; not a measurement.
{"formula": "SrMg4Rh2", "space_group": "P4_2/mnm", "property": "relaxed structure and formation energy", "method": {"name": "r²SCAN", "program": "dft", "known_error": "On alloys and other crystals with few anions or none in our tests, it missed measured formation enthalpies by 0.05 eV per atom and volumes by 1.5% on average. Its competing phases and elements may have used any of our builds. Put on one zero, their energies agreed within 0.13 meV per atom in nine of ten, but about one magnetic run in fifty ended in another state."}, "notes": ["A learned potential took the relaxation's first steps, and DFT finished it. No distortion of lower symmetry was looked for, except any that an order of spins or orbitals brings, so the crystal may be unstable against one.", "The hull is built from a list of measured and predicted phases of these elements, in the same method. Most of those were relaxed by a learned potential and then loosely by DFT, which in a few left the potential's cell as it was.", "In our tests the cohesive energies of 22 transition metals missed by 0.4 eV per atom on average, and a compound carries its elements' errors in proportion.", "The states at the Fermi level are averaged over about 0.1 eV.", "The formation energy is relative to fcc Sr (ferromagnetic in r²SCAN, unlike the real metal; the moments lower that metal by about 8 meV per Sr atom), hcp Mg and fcc Rh.", "Our list of phases has no other structure of this formula, so none was compared."], "values": {"formation_energy_eV_per_atom": -0.315, "energy_above_hull_meV_per_atom": 56, "cohesive_energy_eV_per_atom": 3.1, "band_gap_eV": 0.0, "states_at_fermi_level_per_eV_per_atom": 0.38, "unenhanced_sommerfeld_coefficient_mJ_per_K2_per_mol_of_atoms": 0.89, "density_g_per_cm3": 4.43, "volume_Å3_per_atom": 20.91, "magnetic_order": "none", "dimensions_of_bonding": 3, "is_polar": false, "nearest_neighbours_Å": {"Mg–Rh": 2.69, "Sr–Rh": 3.19}, "neighbours": {"Sr": "6 Rh (2 at 3.19 and 4 at 3.41 Å) and 12 Mg (8 at 3.56 and 4 at 3.67 Å)", "Mg": "3 Rh (2 at 2.69 and 1 at 2.74 Å), 6 Mg (1 at 2.87, 4 at 3.07 and 1 at 3.11 Å) and 3 Sr (2 at 3.56 and 1 at 3.67 Å)", "Rh": "6 Mg (4 at 2.69 and 2 at 2.74 Å) and 3 Sr (1 at 3.19 and 2 at 3.41 Å)"}, "lowest_mixture_of_other_formulas": [{"formula": "SrMg2Rh", "space_group": "Cmcm", "share_of_atoms": 0.571, "formation_energy_eV_per_atom": -0.328, "structure_is_from": "OQMD"}, {"formula": "Mg2Rh", "space_group": "I4/mmm", "share_of_atoms": 0.429, "formation_energy_eV_per_atom": -0.429, "structure_is_from": "the Materials Project"}], "energy_above_that_mixture_meV_per_atom": 56}, "structure": {"cell": {"a": 8.254, "c": 4.296}, "sites": [["Sr", "2a", 0, 0, 0], ["Mg", "8i", 0.1667, 0.5873, 0], ["Rh", "4f", 0.2731, 0.2731, 0]], "relaxed_in": "r²SCAN", "before_relaxation": {"source": "a calculated one from the Alexandria database", "space_group": "P4_2/mnm", "cell": {"a": 8.32, "c": 4.301}, "sites": [["Sr", "2a", 0, 0, 0], ["Mg", "8i", 0.1672, 0.5874, 0], ["Rh", "4f", 0.2759, 0.2759, 0]]}}, "notes_on_the_results": {"notes": ["No lower state came from starting with parallel or opposed spins."]}, "run_times": {"relaxation_and_ground_state": ["The learned potential PET-MAD, first guess at the structure, which DFT may not use (14 atoms): 14 s on 4 vCPUs (AMD EPYC).", "r²SCAN single point, 8 runs (14 atoms): from 12 s (108 k-points, light settings) to 34 s (108 k-points, spin-polarised, light settings) on 4 vCPUs (AMD EPYC), summing to 2.6 min.", "r²SCAN single point, 3 runs (28 atoms, spin-polarised, light settings): from 15 s (4×4×4 k-mesh) to 23 s (54 k-points) on 16 vCPUs (AMD EPYC), summing to 55 s.", "r²SCAN relaxation (14 atoms, 160 k-points, 5 steps): 15 s on 16 vCPUs (AMD EPYC).", "r²SCAN single point with band energies (14 atoms, 160 k-points, bands at 103 k-points): 8 s on 16 vCPUs (AMD EPYC).", "Together these used 32 vCPU-minutes."]}}